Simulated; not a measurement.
{"formula": "AgSe3", "space_group": "I4/mmm", "property": "Bader charges", "method": {"name": "r²SCAN, with Bader's analysis of the density", "program": "our DFT code", "known_error": "In our tests on over 100 crystals, our DFT code's and VASP's mean charges of an element differed by 0.01 e in the median, and by about 0.3 e at most, in perchlorates, where our DFT code's match a calculation with all the electrons."}, "notes": ["A Bader charge is not an oxidation state: in a salt it's usually smaller, and in an alloy it also counts how the atoms share the space.", "Our own script averages the atoms' charges, and gives any maximum of the density on a bond between two like atoms of a non-metal or metalloid to those atoms.", "Electrons between the atoms, as in an electride, count as an atom's unless the density has a maximum there."], "structure": {"cell": {"a": 5.512, "c": 5.589}, "sites": [["Ag", "2a", 0, 0, 0], ["Se", "2b", 0, 0, 0.5], ["Se", "4c", 0, 0.5, 0]], "relaxed_in": "r²SCAN", "starting_structure": "a calculated one from the Alexandria database"}, "values": {"mean_charges_e": {"Ag": 0.41, "Se": -0.14}, "mean_basin_volumes_Å3": {"Ag": 18.2, "Se": 22.2}}, "ground_state": {"method": "r²SCAN", "program": "our DFT code", "energy_above_hull_meV_per_atom": 102, "magnetic_order": "none"}, "notes_on_the_results": {"notes": ["The remaining notes are on the crystal's structure and ground state.", "The crystal's structure is within 0.1 Å of space group Im-3m."]}, "run_times": {"this_property": ["Our DFT code, r²SCAN single point with Bader charges (4 atoms, 2,304 k-points): 23 s on 4 vCPUs (Intel Xeon)."]}}